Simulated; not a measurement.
{"formula": "Sr3In2Ga9", "space_group": "Immm", "property": "orbital make-up of the electronic states", "method": {"name": "r²SCAN, with Löwdin's projections of the states", "program": "our DFT code", "known_error": "In our tests on 61 crystals, our DFT code and VASP agreed within 0.05 eV on a centre and 1 point on a share nine times in ten, but another choice of orbitals often changes a share by 10 to 60% of itself, and typically moves a centre by 0.1 eV, or by 0.3 for an early metal's d and 0.7 for a metal's p."}, "notes": ["Our DFT code projects the states on free atoms' orbitals, made orthogonal by Löwdin's method, and our own script averages over energy, so counts and shares are approximate.", "A shell's centre is the mean energy of the middle 80% of its filled states, over all its element's atoms, and its marks are the means around their 10% and 90% points. Its count includes its share of the bonds, so a formally empty shell has one too.", "Energies are from the Fermi level, and states are counted down to −17 eV. A shell may have gaps between its marks, so its centre is a mean and needn't be a level. Weight in a distant band can pull a mark far out, and the centre too.", "Densities of states are of both spins, and are converged to about 5%, except beside narrow peaks and in dips. Those at the Fermi level are averaged over about 0.1 eV, so beside a steep edge they take in its tail.", "The rest of the states lies in shells that aren't named, such as most elements' outer s, or in no orbital, as between the atoms. Most metals' empty p shells aren't projected on, so their neighbours' counts and shares take in part of that weight.", "The empty d shell of Sr is projected on for the shares, and not for the counts.", "The d shell of Sr is wide enough to take in part of the neighbours' states, so its weight at the Fermi level can be too high.", "These states are calculated without spin–orbit coupling, which would split In 5p."], "values": {"filled_shells": {"In 5s": {"electrons_per_atom": 1.2, "centre_eV": -5.19, "lower_mark_eV": -8.9, "upper_mark_eV": -1.0}, "In 5p": {"electrons_per_atom": 2.0, "centre_eV": -3.36, "lower_mark_eV": -8.0, "upper_mark_eV": -0.6}, "Ga 4s": {"electrons_per_atom": 1.2, "centre_eV": -6.16, "lower_mark_eV": -9.4, "upper_mark_eV": -1.9}, "Ga 4p": {"electrons_per_atom": 2.2, "centre_eV": -3.11, "lower_mark_eV": -7.6, "upper_mark_eV": -0.7}}, "states_at_the_fermi_level_per_eV_per_atom": 0.34, "mean_states_per_eV_per_atom_in_ranges_from_the_fermi_level": {"−1.5 to 0 eV": 0.38, "−0.3 to 0 eV": 0.35, "0 to 0.3 eV": 0.34, "0 to 1.5 eV": 0.35}, "shares_at_the_fermi_level_percent": {"Ga 4p": 48, "Sr 4d": 20, "Ga 4s": 13, "In 5p": 12, "In 5s": 4, "the rest": 3}, "states_at_the_fermi_level_per_eV_per_atom_of_its_element": {"Sr 4d": 0.32, "In 5s": 0.085, "In 5p": 0.29, "Ga 4s": 0.068, "Ga 4p": 0.25}}, "structure": {"cell": {"a": 4.407, "b": 10.411, "c": 13.757}, "sites": [["Sr", "2a", 0, 0, 0], ["Sr", "4i", 0, 0, 0.3175], ["In", "4h", 0, 0.216, 0.5], ["Ga", "2d", 0.5, 0, 0.5], ["Ga", "8l", 0, 0.2641, 0.158], ["Ga", "8l", 0, 0.3755, 0.3333]], "relaxed_in": "r²SCAN", "starting_structure": "a calculated one from the Alexandria database"}, "ground_state": {"method": "r²SCAN", "program": "our DFT code", "energy_above_hull_meV_per_atom": 84, "magnetic_order": "none"}, "notes_on_the_results": {"notes": ["Within 1.5 eV of the Fermi level the density of states, per eV and atom and averaged over about 0.1 eV, is highest (0.49) at the lower end of that range. Within 1.5 eV of the Fermi level it is lowest (0.27) at +0.70 eV."]}, "run_times": {"this_property": ["Our DFT code, r²SCAN single point with density of states, 2 runs (14 atoms, 9×9×9 k-mesh, 16×16×16 k-mesh for the density of states): 85 s to 2.5 min each on 16 vCPUs (AMD EPYC).", "Of these, the runs added for the analysis of the shells (methods run: r²SCAN) used 23 vCPU-minutes.", "Of these, the runs added for the analysis of the Fermi level (methods run: r²SCAN) used 39 vCPU-minutes.", "A calculation may also rest on runs that weren't added for it."]}}